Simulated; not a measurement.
{"reaction": "InF3(py) → InF3 + pyridine", "what": "Loss of py from trifluoro(pyridine)indium as a neutral molecule, in the gas", "ligands": {"py": "pyridine"}, "about": "Each species is calculated as one uncharged molecule in vacuum, in its lowest form found, whatever its form in a real solid, liquid or vapour. Molecules are chosen to fill series, and some have never been made.", "series": ["Loss of py from MF3(py) as a neutral molecule, in the gas", "Loss of L from InF3L as a neutral molecule, in the gas", "Loss of py from In(py)Z3 as a neutral molecule, in the gas"], "method": {"program": "The DFT code, in Gaussian basis sets, with all electrons and scalar relativity (X2C).", "structures": "Shapes, conformers and spins were searched with the learned potential OrbMol-v2. The lowest few of each spin were then relaxed in PBE0-D3(BJ), which also gave the harmonic vibrations. That used x2c-TZVPPall on C and H, and the energies' basis on other atoms.", "energies": "Single points on those structures, each with a search for lower electronic states, in x2c-TZVPPall (quadruple zeta from K on) with added diffuse functions, and with no counterpoise correction. Open shells are unrestricted, and so is a singlet where that lowers it. Each species has the spin that is lowest in ωB97M-V, which is the main method. ωB97M(2) is a double hybrid.", "CCSD(T)": "On restricted Hartree–Fock orbitals, in x2c-TZVPPall, plus MP2's change on going to x2c-QZVPPall with added diffuse functions. Hf to Hg instead have cc-pwCVTZ-PP and cc-pwCVQZ-PP, with core potentials. The valence is correlated, with any shells just under it, and the rest is frozen. It isn't extrapolated to a complete basis.", "thermal_terms": "An ideal gas at 1 bar, of rigid rotors with PBE0-D3(BJ)'s unscaled harmonic vibrations. The entropy of modes under about 100 cm⁻¹ is damped by Grimme's formula. Only one conformer counts, so entropies and free energies of floppy molecules are rough. All the methods share these terms, and the spin–orbit shift.", "charges_and_bond_orders": "Intrinsic charges and spin populations come from the DFT code's own form of intrinsic atomic orbitals, and bond orders are Wiberg–Mayer indices in similar orbitals.", "spin_orbit_coupling": "Its shift is that of self-consistent two-component PBE0, in a triple-zeta basis with spin–orbit core potentials on heavy atoms. A light degenerate radical has its first-order lowering instead, and a free F, Cl or Br atom has its hydride's shift plus that lowering (an atom's from the DFT code's built-in PBE atom)."}, "check_against_measurements": "On 25 measured binding enthalpies of neutral ligands (mostly CO on transition metals, and amines and ethers on group 13), ωB97M-V is off by a mean of 13 kJ/mol (12%), and misses the marks that were set beforehand. Its changes between like molecules are 52% off, and 23 of the 27 clear ones have the right sign. The other methods' mean errors are PBE0-D3(BJ) 14% (a miss), r²SCAN-D4 17% (a miss), ωB97M(2) 27% (a miss), CCSD(T) 9.9% on 18. CCSD(T)'s leaves out 2 cases with a free Cu atom or opposed spins, withheld by a rule made after this check showed that such values can be far off.", "check_of_the_search": "Of 139 random reactions that were searched again, with 2.5 times the effort and other random starts, 0 of 263 species and 2 of 32 saddles came out over 4 kJ/mol lower. The largest fall in a barrier was 41 kJ/mol (13%). The reaction enthalpies moved by a mean of 0.1 kJ/mol (0.04%). That leaves out 1 whose repeat hadn't ended.", "products_less_reactants": {"enthalpy_at_298_K_kJ_per_mol": {"ωB97M-V": 152.4, "PBE0-D3(BJ)": 149.9, "r²SCAN-D4": 152.7, "ωB97M(2)": 155.4, "CCSD(T)": 156.2}, "agreement": "The 5 values agree on its sign. They span 6 kJ/mol, or 4% of ωB97M-V's.", "its_parts_kJ_per_mol": {"ωB97M-V electronic energy": 159.6, "spin–orbit shift": 0.0, "PBE0-D3(BJ) zero-point energy": -5.6, "heating to 298 K": -1.6}, "PBE0-D3(BJ)_entropy_at_298_K_J_per_mol_K": 147, "ωB97M-V_Gibbs_energy_at_1_bar_kJ_per_mol": {"298 K": 109, "500 K": 77, "700 K": 45}, "D3(BJ)_dispersion's_part_of_PBE0's_value_kJ_per_mol": 10.3}, "the_broken_bond_in_PBE0-D3(BJ)": {"ligand": "py", "distances_Å": {"In–N": 2.232}, "bond_order": 0.41, "relaxed_force_constant_N_per_m": 124, "ligand's_intrinsic_charge_e": 0.28, "ligand's_Bader_charge_e": 0.17, "electronic_energy_to_part_the_unrelaxed_fragments_kJ_per_mol": 177, "their_relaxation_afterwards_kJ_per_mol": {"the rest": -17, "the ligand": -3}}, "ceilings_on_the_rate": {"method": "A rough ceiling, as no path was searched: the equilibrium constant, times the rate at which the two products would rejoin if every collision of hard spheres 5 Å across did so, and at most kT/h. A barrier to rejoining, a change of spin or the need to line up makes the real rate lower, perhaps by powers of ten. It's the forward rate alone, in the high-pressure limit, so a small molecule at a reactor's pressure can be far slower, and a surface far faster. The rates aren't checked against measurements, and an error of 10 kJ/mol changes one 8-fold at 300 °C. The methods share their entropies, whose error can be tenfold too, and isn't in the spread.", "200 °C": {"log10_of_the_rate_per_s": {"ωB97M-V": 0.8, "PBE0-D3(BJ)": 1.1, "r²SCAN-D4": 0.7, "ωB97M(2)": 0.5, "CCSD(T)": 0.4}, "spread_across_methods_in_powers_of_ten": 0.7, "in_ωB97M-V": {"set_by": "the products' parting", "ΔH_kJ_per_mol": 150, "log10_of_the_prefactor_of_exp(−ΔH/RT)_per_s": 17.3}}, "300 °C": {"log10_of_the_rate_per_s": {"ωB97M-V": 3.7, "PBE0-D3(BJ)": 4.0, "r²SCAN-D4": 3.7, "ωB97M(2)": 3.5, "CCSD(T)": 3.4}, "spread_across_methods_in_powers_of_ten": 0.6, "in_ωB97M-V": {"set_by": "the products' parting", "ΔH_kJ_per_mol": 148, "log10_of_the_prefactor_of_exp(−ΔH/RT)_per_s": 17.3}}, "400 °C": {"log10_of_the_rate_per_s": {"ωB97M-V": 5.8, "PBE0-D3(BJ)": 6.0, "r²SCAN-D4": 5.8, "ωB97M(2)": 5.6, "CCSD(T)": 5.5}, "spread_across_methods_in_powers_of_ten": 0.5, "in_ωB97M-V": {"set_by": "the products' parting", "ΔH_kJ_per_mol": 147, "log10_of_the_prefactor_of_exp(−ΔH/RT)_per_s": 17.2}}}, "species": [{"species": "InF3(py)", "name": "trifluoro(pyridine)indium", "formula": "C5H5F3InN", "spin": "singlet", "starts_relaxed": {"by the learned potential": 32, "by DFT, until clearly higher": 1}, "in_PBE0-D3(BJ)": {"bonds_to_the_centre": [{"ligand": "F", "count": 2, "distances_Å": {"In–F": 1.947}, "bond_order": 0.61, "relaxed_force_constant_N_per_m": 330, "ligand's_intrinsic_charge_e": -0.62}, {"ligand": "F", "count": 1, "distances_Å": {"In–F": 1.957}, "bond_order": 0.58, "relaxed_force_constant_N_per_m": 305, "ligand's_intrinsic_charge_e": -0.63}, {"ligand": "py", "count": 1, "distances_Å": {"In–N": 2.232}, "bond_order": 0.41, "relaxed_force_constant_N_per_m": 124, "ligand's_intrinsic_charge_e": 0.28}], "angles_degrees": {"F–In–F": [115, 116, 121], "F–In–N": [94, 98, 105]}, "centre's_charge_e": {"intrinsic": 1.59, "Bader": 2.05}, "dipole_moment_D": 8.81, "highest_filled_level_eV": -9.11, "orbital_gap_eV": 6.58, "zero_point_energy_kJ_per_mol": 253.4, "entropy_at_298_K_J_per_mol_K": 443, "strongest_harmonic_infrared_bands_[cm⁻¹,km/mol]": [[148, 89], [591, 188], [718, 59], [1500, 46], [1681, 46]], "atoms_Å": "In 0.000 0.000 0.000; F 1.430 1.113 -0.711; F -0.324 0.215 1.911; F -1.452 -0.436 -1.236; C 1.670 -2.466 0.993; C 2.181 -3.748 1.028; C 1.799 -4.644 0.044; C 0.915 -4.232 -0.941; C 0.446 -2.933 -0.912; N 0.826 -2.073 0.037; H 1.925 -1.729 1.744; H 2.864 -4.032 1.817; H 2.183 -5.657 0.046; H 0.588 -4.903 -1.722; H -0.258 -2.552 -1.642"}}, {"species": "InF3", "name": "indium trifluoride", "formula": "F3In", "spin": "singlet", "starts_relaxed": {"by the learned potential": 16, "by DFT, until clearly higher": 3}, "in_PBE0-D3(BJ)": {"bonds_to_the_centre": [{"ligand": "F", "count": 3, "distances_Å": {"In–F": 1.919}, "bond_order": 0.68, "relaxed_force_constant_N_per_m": 374, "ligand's_intrinsic_charge_e": -0.58}], "angles_degrees": {"F–In–F": [120]}, "centre's_charge_e": {"intrinsic": 1.74, "Bader": 2.08}, "dipole_moment_D": 0.02, "highest_filled_level_eV": -11.18, "orbital_gap_eV": 7.74, "zero_point_energy_kJ_per_mol": 13.5, "entropy_at_298_K_J_per_mol_K": 309, "strongest_harmonic_infrared_bands_[cm⁻¹,km/mol]": [[123, 62], [143, 54], [636, 203]], "atoms_Å": "In 0.000 0.000 0.000; F 0.510 -1.172 -1.431; F -0.026 1.899 -0.272; F -0.483 -0.725 1.710"}}, {"species": "pyridine", "name": "pyridine", "formula": "C5H5N", "smiles": "c1ccncc1", "spin": "singlet"}], "run_times": ["search over shapes, conformers and spins, with the learned potential OrbMol-v2, 3 runs (4 to 15 atoms): 12 to 90 s each on 4 vCPUs (AMD EPYC).", "PBE0-D3(BJ) relaxations and vibrations, in the DFT code (15 atoms): 234 s on 8 vCPUs (AMD EPYC).", "single points in four functionals, with PBE0's charges and bond orders, in the DFT code (15 atoms): 163 s on 8 vCPUs (AMD EPYC).", "PBE0-D3(BJ) relaxations and vibrations, in the DFT code, 2 runs (4 to 11 atoms): 23 to 76 s each on 4 vCPUs (AMD EPYC).", "single points in four functionals, with PBE0's charges and bond orders, in the DFT code, 2 runs (4 to 11 atoms): 35 to 44 s each on 4 vCPUs (AMD EPYC).", "PBE0 single points without and with spin–orbit coupling, in the DFT code (15 atoms): 14 s on 8 vCPUs (AMD EPYC).", "CCSD(T) in a triple-zeta basis, and MP2 in a quadruple-zeta one, in the DFT code, 2 runs (11 to 15 atoms): 17 to 557 s each on 16 vCPUs (AMD EPYC).", "PBE0 single points without and with spin–orbit coupling, in the DFT code, 2 runs (4 to 11 atoms): 5 to 7 s each on 4 vCPUs (AMD EPYC).", "CCSD(T) in a triple-zeta basis, and MP2 in a quadruple-zeta one, in the DFT code (4 atoms): 13 s on 8 vCPUs (AMD EPYC).", "PBE0-D3(BJ) single points of the two unrelaxed fragments, in the DFT code (4 atoms): 12 s on 4 vCPUs (AMD EPYC)."]}